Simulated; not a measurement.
{"formula": "Rb2PbUO6", "space_group": "Fm-3m", "property": "band gap", "method": {"name": "HSE06, without phonons or spin–orbit coupling, but for the values that name the coupling", "program": "dft", "known_error": "In our three tests on gaps that end in an empty f level, HSE06 without spin–orbit coupling lay 0 to 1.1 eV above the measured optical gap."}, "notes": ["The change that spin–orbit coupling makes to the gap is from HSE06 made self-consistent with it."], "values": {"band_gap_eV": 2.91, "gap_type": "direct", "valence_top_at": "L", "conduction_bottom_at": "L", "least_direct_gap_eV": 2.91, "band_gap_with_spin_orbit_eV": 2.6, "least_direct_gap_with_spin_orbit_eV": 2.6}, "structure": {"cell": {"a": 8.559}, "sites": [["Rb", "8c", 0.25, 0.25, 0.25], ["Pb", "4a", 0, 0, 0], ["U", "4b", 0.5, 0.5, 0.5], ["O", "24e", 0.2572, 0, 0]], "relaxed_in": "r²SCAN", "starting_structure": "a calculated one from the Alexandria database"}, "ground_state": {"method": "r²SCAN", "program": "dft", "energy_above_hull_meV_per_atom": 5, "band_gap_eV": 2.06, "band_gap_with_spin_orbit_eV": 1.74, "magnetic_order": "none"}, "run_times": {"this_property": ["HSE06 single point with band energies, 2 runs (10 atoms, bands at 1 k-point): 12 s (3×3×3 k-mesh) and 34 s (4×4×4 k-mesh) on 16 vCPUs (Intel Xeon).", "HSE06+SOC single point with band energies (10 atoms, 3×3×3 k-mesh, bands at 1 k-point): 53 s on 16 vCPUs (Intel Xeon).", "Together these used 26 vCPU-minutes."]}}